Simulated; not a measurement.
{"material": "amorphous SiO₂/largely crystalline HfO₂ with an oxide layer of Na", "family": "dipole layers between amorphous silica and largely crystalline hafnia", "design": {"dopant": "Na", "codopant": null, "share": 50}, "added_cations_1e14_per_cm2": {"Na": 7.26}, "method": "Learned potentials made this structure. NEP89 quenched the two films, and PET-MAD relaxed them, and then, with every mass set to 25 u, melted the middle of the stack at 5000 K, held it at 3200 K for 4.5 ps, cooled it to 1400 K in 9 ps and then to 100 K, and relaxed it. r²SCAN at 500 eV (PAW, Γ point, dipole correction) then relaxed it for up to 12 steps, towards 0.12 eV/Å. Atoms tagged 0 stayed where the potentials put them, and those tagged 2 moved as one body. The undoped stacks' and crystalline oxides' values were calculated beforehand in the DFT code, with the same PAW files. A threshold shift is the vacuum step of a blank, which is the same stack with a layer of HfO₂, less this stack's.", "check_against_measurements": "This method missed its check: for six elements, differences between mean shifts were 0.32 V off, where 0.25 was allowed and predicting no change gives 0.44. That supports a large change's direction, and not its size. The other quantities are unchecked. No measured shift was compared for Na.", "limits": "There is no silicon channel, gate metal or fixed charge, and the layer was put at the interface by hand. The potentials have no explicit long-range electrostatics. PET-MAD's energies favour large dipoles more than r²SCAN's do, so it probably exaggerates differences between layers. The slab's free faces can set its gap. The melt's height is fixed by an assumed volume for each oxide, which the added thickness mostly repeats.", "note": "This is one small glass. Its step scatters from glass to glass by 0.6 to 1.2 V, depending on the layer, so only the mean of many is a prediction. A state's shares are as the DFT code divides it among the atoms, and another division would give other shares.", "zero_of_the_shifts": "The blank only adds HfO₂ to HfO₂, which should shift nothing, yet its vacuum step lies 0.26 ± 0.05 V from that of the stack with no layer, for an unknown cause. So the zero of these shifts is unsure by about that much, and those from the blank were mostly more negative than the measured ones.", "threshold_shift_of_all_cells_V": {"mean": -1.595, "standard_error": 0.097, "cells": 127, "mean_from_the_stack_with_no_layer": -1.33}, "r2SCAN": {"vacuum_step_hafnia_less_silica_eV": -1.556, "slab_gap_eV": 3.229, "highest_filled_state_shares": {"O": 0.93, "Si": 0.03, "Hf": 0.0, "Na": 0.03}, "lowest_empty_state_shares": {"O": 0.4, "Si": 0.0, "Hf": 0.6, "Na": 0.0}, "threshold_shift_V": 0.141, "largest_force_left_eV_per_angstrom": 0.103, "dopants": {"Na": {"effective_coordination_number": 3.75, "oxygen_bond_angstrom": 2.342, "share_of_its_oxygens_on_Si": 0.86, "share_of_its_oxygens_on_Hf": 0.38}}, "Si_O_Si_bridges": 41, "oxygens_on_one_Si": 14, "O_O_bonds": 0}, "structure_from_the_learned_potentials": {"cell_angstrom": [10.5, 10.5, 28.0], "elements": "O O O O O Si Si O Si Si Si O Si Si O O O Si O Si Si O O Si Si Si O O O O O Si O O O O O O O O Si O O O Si O O O O O O O O Si O O O Si Si O Si Si Si O Si O Si O O O O O Hf O O O Hf O Hf O O O O O O O Hf O O O Hf Hf O O O O Hf O O O O O O Hf Hf O Hf O Hf O O Hf O O Hf Hf O O Hf O Hf O Hf O Hf O Hf O O Hf O Hf O O Hf O O O O O O O Hf Hf Na Na Na O O Na O O Na Na Na Na", "tags": "101011000000111100101101001100010011001110100001010111001011010010110110211222221212112212212221212111111112222111222112211211122212121221211211111111111111", "positions_angstrom": [[9.36, 7.416, 10.232], [6.463, 9.793, 5.334], [8.49, 6.187, 12.412], [7.145, 3.904, 5.715], [6.783, 5.266, 14.1], [9.362, 0.762, 9.108], [5.062, 9.721, 6.172], [4.737, 3.018, 6.258], [2.286, 0.317, 6.252], [1.471, 7.931, 7.521], [6.609, 5.971, 8.608], [3.157, 4.156, 7.988], [3.406, 4.067, 11.938], [8.586, 6.118, 10.794], [1.219, 8.069, 9.126], [4.531, 4.98, 12.78], [5.326, 6.929, 8.233], [5.747, 4.28, 6.45], [0.184, 1.919, 15.138], [3.699, 2.698, 7.448], [0.103, 8.511, 10.299], [4.385, 2.893, 11.261], [3.79, 0.089, 5.616], [5.248, 4.744, 14.28], [8.681, 3.822, 6.283], [6.807, 9.943, 8.602], [9.975, 9.984, 9.887], [3.979, 0.309, 10.569], [4.597, 8.189, 6.063], [6.177, 4.528, 8.001], [0.676, 4.201, 8.627], [3.826, 1.838, 10.136], [8.748, 3.639, 7.903], [8.982, 10.395, 5.395], [2.222, 3.621, 12.845], [7.019, 6.054, 10.189], [1.889, 9.407, 6.964], [8.011, 6.479, 7.887], [9.753, 2.184, 9.843], [7.733, 0.734, 9.043], [2.169, 3.985, 9.296], [4.516, 2.015, 8.667], [4.485, 8.534, 11.757], [9.978, 0.842, 7.611], [9.97, 1.032, 5.996], [5.452, 10.163, 7.712], [8.366, 7.775, 5.572], [2.293, 2.439, 9.86], [2.732, 6.909, 7.269], [0.866, 8.433, 11.67], [0.962, 0.732, 5.388], [2.367, 0.599, 14.314], [5.979, 0.265, 12.293], [1.062, 0.53, 15.175], [9.45, 2.54, 5.636], [2.49, 1.681, 7.126], [0.215, 9.615, 15.21], [7.912, 9.303, 5.913], [5.228, 9.852, 11.239], [6.264, 9.334, 9.988], [9.066, 6.73, 6.627], [8.396, 5.086, 13.728], [4.341, 6.862, 6.923], [4.889, 5.607, 6.018], [3.799, 7.533, 15.249], [9.337, 5.275, 5.945], [9.727, 3.676, 9.182], [2.509, 7.502, 14.387], [0.046, 7.358, 6.957], [2.763, 4.899, 10.549], [9.258, 4.72, 10.316], [7.828, 9.237, 7.547], [9.419, 9.364, 21.126], [6.553, 2.366, 18.733], [6.334, 0.673, 16.865], [0.032, 0.614, 20.846], [6.75, 7.614, 22.216], [5.599, 2.364, 22.656], [4.16, 2.362, 21.136], [2.791, 9.356, 22.598], [9.112, 0.621, 17.083], [0.347, 5.865, 22.662], [0.984, 4.103, 16.808], [5.6, 5.868, 22.656], [4.992, 3.272, 14.883], [9.123, 2.377, 18.989], [6.751, 4.115, 22.222], [2.79, 5.859, 22.61], [3.902, 9.378, 18.896], [0.032, 4.113, 20.849], [9.416, 2.365, 21.128], [2.506, 7.607, 18.619], [2.754, 0.613, 20.651], [5.279, 4.112, 20.84], [2.791, 2.355, 22.615], [6.254, 7.573, 17.1], [9.418, 5.865, 21.125], [3.743, 4.108, 17.114], [0.347, 2.362, 22.666], [8.648, 3.622, 13.222], [8.954, 3.926, 16.954], [6.652, 9.402, 18.699], [9.321, 7.635, 17.024], [5.138, 2.452, 17.223], [10.052, 5.614, 16.872], [9.398, 5.716, 14.899], [10.245, 9.448, 17.213], [5.281, 7.611, 20.83], [4.162, 5.86, 21.135], [2.757, 7.6, 20.65], [8.038, 2.368, 22.594], [7.769, 7.612, 18.513], [3.881, 0.714, 16.959], [4.661, 6.027, 15.234], [1.499, 7.61, 22.235], [1.498, 4.109, 22.242], [8.007, 4.114, 20.637], [1.278, 6.103, 18.198], [5.168, 5.843, 17.44], [8.007, 0.618, 20.637], [6.748, 0.615, 22.219], [9.125, 5.773, 18.815], [2.59, 0.669, 18.485], [8.038, 9.365, 22.586], [2.335, 4.196, 18.46], [1.343, 9.211, 18.447], [7.705, 0.654, 18.528], [2.755, 4.102, 20.658], [0.348, 9.362, 22.663], [4.164, 9.361, 21.128], [1.35, 2.385, 18.646], [1.5, 0.61, 22.237], [1.23, 0.621, 16.894], [0.035, 7.615, 20.841], [7.705, 4.096, 18.564], [5.599, 9.364, 22.649], [8.039, 5.868, 22.588], [9.124, 9.355, 19.001], [8.009, 7.612, 20.634], [3.599, 7.463, 16.938], [6.608, 5.876, 18.909], [5.277, 0.614, 20.834], [10.349, 2.368, 17.172], [5.216, 9.483, 17.184], [5.952, 6.948, 12.267], [2.572, 9.314, 12.89], [0.303, 7.632, 13.776], [4.75, 8.866, 15.241], [3.816, 5.88, 19.023], [4.663, 0.525, 14.167], [6.283, 4.211, 17.051], [3.897, 2.32, 18.962], [0.162, 2.787, 12.953], [7.007, 2.212, 12.466], [2.853, 7.342, 10.755], [2.521, 3.162, 14.968]]}, "structure_after_r2SCAN": {"cell_angstrom": [10.5, 10.5, 28.0], "elements": "O O O O O Si Si O Si Si Si O Si Si O O O Si O Si Si O O Si Si Si O O O O O Si O O O O O O O O Si O O O Si O O O O O O O O Si O O O Si Si O Si Si Si O Si O Si O O O O O Hf O O O Hf O Hf O O O O O O O Hf O O O Hf Hf O O O O Hf O O O O O O Hf Hf O Hf O Hf O O Hf O O Hf Hf O O Hf O Hf O Hf O Hf O Hf O O Hf O Hf O O Hf O O O O O O O Hf Hf Na Na Na O O Na O O Na Na Na Na", "tags": "101011000000111100101101001100010011001110100001010111001011010010110110211222221212112212212221212111111112222111222112211211122212121221211211111111111111", "positions_angstrom": [[9.293, 7.453, 10.163], [6.463, 9.793, 5.334], [8.392, 6.222, 12.336], [7.145, 3.904, 5.715], [6.629, 5.189, 13.957], [9.342, 0.786, 9.096], [5.062, 9.721, 6.172], [4.737, 3.018, 6.258], [2.286, 0.317, 6.252], [1.471, 7.931, 7.521], [6.609, 5.971, 8.608], [3.157, 4.156, 7.988], [3.29, 4.0, 11.846], [8.554, 6.144, 10.729], [1.195, 8.073, 9.117], [4.418, 4.943, 12.606], [5.326, 6.929, 8.233], [5.747, 4.28, 6.45], [-0.184, 1.845, 14.814], [3.699, 2.698, 7.448], [0.051, 8.524, 10.247], [4.272, 2.785, 11.26], [3.79, 0.089, 5.616], [5.089, 4.666, 14.091], [8.681, 3.822, 6.283], [6.807, 9.943, 8.602], [9.946, 10.004, 9.86], [3.894, 0.218, 10.46], [4.597, 8.189, 6.063], [6.177, 4.528, 8.001], [0.676, 4.201, 8.627], [3.762, 1.762, 10.089], [8.748, 3.639, 7.903], [8.982, 10.395, 5.395], [2.058, 3.586, 12.698], [6.986, 6.04, 10.179], [1.889, 9.407, 6.964], [8.011, 6.479, 7.887], [9.739, 2.202, 9.848], [7.713, 0.752, 9.036], [2.151, 3.944, 9.252], [4.516, 2.015, 8.667], [4.394, 8.438, 11.636], [9.978, 0.842, 7.611], [9.97, 1.032, 5.996], [5.452, 10.163, 7.712], [8.366, 7.775, 5.572], [2.246, 2.388, 9.788], [2.732, 6.909, 7.269], [0.77, 8.433, 11.631], [0.962, 0.732, 5.388], [2.044, 0.582, 14.033], [5.82, 0.189, 12.252], [0.714, 0.473, 14.853], [9.45, 2.54, 5.636], [2.49, 1.681, 7.126], [-0.11, 9.542, 14.88], [7.912, 9.303, 5.913], [5.134, 9.769, 11.16], [6.261, 9.31, 9.971], [9.066, 6.73, 6.627], [8.232, 5.026, 13.532], [4.341, 6.862, 6.923], [4.889, 5.607, 6.018], [3.516, 7.415, 14.936], [9.337, 5.275, 5.945], [9.724, 3.691, 9.173], [2.26, 7.319, 14.031], [0.046, 7.358, 6.957], [2.72, 4.859, 10.487], [9.274, 4.767, 10.281], [7.828, 9.237, 7.547], [8.994, 9.294, 20.793], [6.164, 2.294, 18.407], [5.969, 0.605, 16.521], [-0.393, 0.544, 20.514], [6.326, 7.543, 21.884], [5.175, 2.294, 22.324], [3.735, 2.292, 20.804], [2.366, 9.285, 22.266], [8.737, 0.544, 16.74], [-0.078, 5.794, 22.33], [0.637, 4.01, 16.521], [5.175, 5.797, 22.324], [4.77, 3.18, 14.648], [8.722, 2.295, 18.656], [6.327, 4.044, 21.89], [2.365, 5.788, 22.278], [3.508, 9.295, 18.56], [-0.392, 4.042, 20.517], [8.992, 2.294, 20.796], [2.135, 7.539, 18.287], [2.329, 0.542, 20.319], [4.855, 4.042, 20.508], [2.366, 2.284, 22.282], [5.886, 7.513, 16.798], [8.993, 5.794, 20.792], [3.379, 4.04, 16.785], [-0.077, 2.291, 22.333], [8.469, 3.592, 12.953], [8.599, 3.873, 16.653], [6.256, 9.346, 18.378], [8.947, 7.564, 16.716], [4.784, 2.391, 16.897], [9.737, 5.549, 16.638], [9.237, 5.639, 14.68], [9.862, 9.373, 16.862], [4.856, 7.54, 20.498], [3.738, 5.79, 20.803], [2.332, 7.53, 20.318], [7.614, 2.298, 22.262], [7.392, 7.556, 18.186], [3.513, 0.656, 16.645], [4.444, 5.955, 14.982], [1.075, 7.539, 21.903], [1.073, 4.039, 21.909], [7.583, 4.044, 20.305], [0.915, 6.028, 17.903], [4.803, 5.783, 17.164], [7.582, 0.548, 20.304], [6.323, 0.544, 21.887], [8.742, 5.711, 18.531], [2.202, 0.596, 18.15], [7.614, 9.294, 22.254], [1.981, 4.089, 18.141], [0.956, 9.122, 18.089], [7.329, 0.585, 18.186], [2.33, 4.032, 20.325], [-0.076, 9.292, 22.331], [3.74, 9.29, 20.796], [0.954, 2.287, 18.332], [1.075, 0.54, 21.905], [0.86, 0.555, 16.567], [-0.389, 7.544, 20.509], [7.332, 4.027, 18.241], [5.175, 9.294, 22.317], [7.615, 5.798, 22.256], [8.728, 9.304, 18.662], [7.585, 7.542, 20.302], [3.233, 7.355, 16.605], [6.235, 5.817, 18.607], [4.853, 0.544, 20.502], [9.973, 2.301, 16.837], [4.842, 9.425, 16.864], [5.899, 6.916, 12.183], [2.456, 9.275, 12.762], [0.036, 7.553, 13.549], [4.394, 8.794, 14.936], [3.423, 5.806, 18.708], [4.382, 0.613, 13.954], [5.922, 4.158, 16.757], [3.486, 2.276, 18.63], [-0.012, 2.742, 12.634], [6.883, 2.112, 12.306], [2.692, 7.21, 10.858], [2.211, 3.122, 14.782]]}, "run_times": ["melt and quench of 2 cells with the learned potential PET-MAD, 64 runs (156 atoms): 2,113 to 5,849 s each on 4 vCPUs (AMD EPYC, Intel Xeon).", "r²SCAN relaxation, 127 runs (156 atoms): 108 to 734 s each on 16 vCPUs (AMD EPYC, Intel Xeon).", "HSE06 single point, 4 runs (156 atoms): 373 to 751 s each on 16 vCPUs (AMD EPYC, Intel Xeon)."]}